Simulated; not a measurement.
{"formula": "Sr2Cu2Au", "space_group": "C2/m", "property": "Mössbauer parameters", "of": {"nucleus": "197Au"}, "method": {"name": "r²SCAN", "program": "dft", "known_error": "Those of linear gold(I) were 11 to 38% too small, and those of square-planar gold(III) up to 1.9 mm/s off, most of all where the measured one is near zero."}, "notes": ["Spin–orbit coupling is left out, which can move the gradients at and beside Au. In our tests it moved some heavy elements' by next to nothing, and Bi's in Bi₂Se₃ by over half.", "The line was fitted to shifts from −1.47 to +2.45 mm/s, so one outside that range may be further off."], "values": {"sites": {"Au": {"isomer_shift_mm_per_s": null, "quadrupole_splitting_mm_per_s": 2.47, "Vzz_1e21_V_per_m2": 23.3, "asymmetry": 0.05, "Vzz_axis": "at 87° to its shortest bond (to Cu)"}}}, "structure": {"cell": {"a": 11.216, "b": 4.453, "c": 11.47, "beta": 116.46}, "sites": [["Sr", "4i", 0.0932, 0, 0.3909], ["Sr", "4i", 0.3027, 0, 0.8602], ["Cu", "4i", 0.0407, 0, 0.9195], ["Cu", "4i", 0.3978, 0, 0.3958], ["Au", "4i", 0.425, 0, 0.1802]], "relaxed_in": "r²SCAN", "starting_structure": "a calculated one from the Alexandria database"}, "ground_state": {"method": "r²SCAN", "program": "dft", "energy_above_hull_meV_per_atom": 65, "magnetic_order": "none"}, "notes_on_the_results": {"notes": ["The parameters are for atoms at rest. Velocities are for the γ ray of 77.3 keV. The splitting has the sign of eQVzz, for the ground level's tabulated quadrupole moment Q of +547 mb (Stone, IAEA, INDC(NDS)-0833, 2021).", "At Au the isomer shift comes out as +6.46 mm/s.", "By Löwdin's projections in the DFT code, Au's d orbitals hold 9.71 electrons, and dxy + dx²−y² − (dxz + dyz)/2 − dz² is −0.01, with z along the axis of Vzz. These counts move charge from anions to cations, so they compare only between sites with like neighbours, and to about 0.03 electron. A positive imbalance makes Vzz more positive, but uneven p orbitals, which aren't counted, often outweigh it.", "The isomer shift is against a source in Pt, from the density at the nucleus by a straight line that is fitted to the measured shifts of 12 sites. It misses those by nearly a fifth of their range, so the shift isn't given as a value."]}, "run_times": {"this_property": ["r²SCAN single point with electric field gradients (10 atoms, 1,620 k-points): 1.8 min on 16 vCPUs (Intel Xeon).", "r²SCAN single point with electric field gradients on a coarser k-mesh as a check (10 atoms, 864 k-points): 82 s on 16 vCPUs (Intel Xeon).", "r²SCAN single point (10 atoms, 450 k-points): 33 s on 16 vCPUs (AMD EPYC).", "Together these used 59 vCPU-minutes."]}}